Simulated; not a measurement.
{"formula": "SrSbAs", "space_group": "Pm", "property": "Mössbauer parameters", "of": {"nucleus": "121Sb"}, "method": {"name": "r²SCAN+rVV10", "program": "dft", "known_error": "These runs use's own PAW data, which differ from the ground state's."}, "notes": ["The parameters are for atoms at rest. Velocities are for the γ ray of 37.13 keV. The coupling is eQVzz, for the ground level's tabulated quadrupole moment Q of −543 mb (Stone, IAEA, INDC(NDS)-0833, 2021). A site's number counts its element's sites in the structure's order.", "Spin–orbit coupling is left out, which can move the gradients at and beside Sb. In our tests it moved some heavy elements' by next to nothing, and Bi's in Bi₂Se₃ by over half."], "caution": "The crystal's structure or ground state is in some doubt; see the notes after the results.", "values": {"sites": {"Sb1": {"isomer_shift_mm_per_s": -0.99, "quadrupole_coupling_mm_per_s": 19.87, "Vzz_1e21_V_per_m2": -45.3, "asymmetry": 0.4, "Vzz_axis": "at 89° to its shortest bond (to As)"}, "Sb2": {"isomer_shift_mm_per_s": -0.69, "quadrupole_coupling_mm_per_s": 23.27, "Vzz_1e21_V_per_m2": -53.1, "asymmetry": 0.17, "Vzz_axis": "at 89° to its shortest bond (to As)"}}, "mean_isomer_shift_mm_per_s": -0.84}, "structure": {"cell": {"a": 4.785, "b": 4.055, "c": 9.024, "beta": 99.79}, "sites": [["Sr", "1a", 0, 0, 0], ["Sr", "1b", 0.1974, 0.5, 0.4399], ["Sb", "1a", 0.4297, 0, 0.7403], ["Sb", "1b", 0.5484, 0.5, 0.1302], ["As", "1a", 0.6671, 0, 0.3335], ["As", "1b", 0.7819, 0.5, 0.7015]], "relaxed_in": "r²SCAN+rVV10", "starting_structure": "a calculated one from the Alexandria database"}, "ground_state": {"method": "r²SCAN+rVV10", "program": "dft", "energy_above_hull_meV_per_atom": 37, "magnetic_order": "none"}, "notes_on_the_results": {"notes": ["By Löwdin's projections in the DFT code, Sb1's valence shell holds 1.59 s and 3.28 p electrons, of which the p orbital along the axis of Vzz holds 1.41 electrons, and the two across it 0.93 each on average; Sb2's valence shell holds 1.55 s and 3.36 p electrons, of which the p orbital along the axis of Vzz holds 1.47 electrons, and the two across it 0.95 each on average. These counts move charge from anions to cations, so they compare only between sites with like neighbours, and to about 0.03 electron. In our tests such counts followed large changes of a gradient, but not always those of about 10%. In a few test crystals an s electron was worth about −19 mm/s of shift, and a p electron +1.", "The isomer shift is against InSb, from the density at the nucleus by a straight line that is fitted to the measured shifts of 16 sites. How well it ranks similar crystals hasn't been tested.", "The remaining notes are on the crystal's structure and ground state.", "The crystal lies 37 meV per atom above another structure of this formula, one from Alexandria in space group P2_1/m.", "The ground state's bands, in r²SCAN+rVV10, touch or overlap only slightly, and that functional can close a real gap."]}, "run_times": {"this_property": ["r²SCAN+rVV10 single point with electric field gradients (6 atoms, 2,366 k-points): 2.3 min on 4 vCPUs (Intel Xeon).", "r²SCAN+rVV10 single point with electric field gradients on a coarser k-mesh as a check (6 atoms, 1,040 k-points): 78 s on 4 vCPUs (Intel Xeon).", "r²SCAN+rVV10 single point (6 atoms, 224 k-points): 43 s on 4 vCPUs (Intel Xeon).", "Together these used 17 vCPU-minutes."]}}